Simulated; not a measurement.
{"formula": "Bi2InS4Cl", "space_group": "C2/m", "property": "Bader charges", "method": {"name": "r²SCAN+rVV10, with Bader's analysis of the density", "program": "our DFT code", "known_error": "In our tests on over 100 crystals, our DFT code's and VASP's mean charges of an element differed by 0.01 e in the median, and by about 0.3 e at most, in perchlorates, where our DFT code's match a calculation with all the electrons."}, "notes": ["Sites are numbered by element in the order of the structure's list, and are given only where an element's atoms differ by 0.05 e or more.", "A Bader charge is not an oxidation state: in a salt it's usually smaller, and in an alloy it also counts how the atoms share the space.", "Our own script averages the atoms' charges, and gives any maximum of the density on a bond between two like atoms of a non-metal or metalloid to those atoms.", "The values leave out spin–orbit coupling.", "The remaining notes are on the crystal's structure and ground state.", "Without spin–orbit coupling, the gap in r²SCAN+rVV10 of a compound of Pb, Bi or Po can be far wider than the real one, as it is in PbTe and Bi₂Te₃.", "With spin–orbit coupling a gap in r²SCAN+rVV10 is usually too narrow, so it needn't be nearer the real one than the gap without."], "structure": {"cell": {"a": 12.382, "b": 3.908, "c": 8.47, "beta": 115.01}, "sites": [["Bi", "4i", 0.2035, 0, 0.7234], ["In", "2a", 0, 0, 0], ["S", "4i", 0.1623, 0, 0.3179], ["S", "4i", 0.3749, 0, 0.0549], ["Cl", "2d", 0, 0.5, 0.5]], "relaxed_in": "r²SCAN+rVV10", "starting_structure": "a calculated one from the Materials Project"}, "values": {"mean_charges_e": {"Bi": 1.44, "In": 1.44, "S": -0.9, "Cl": -0.7}, "charges_of_unlike_sites_e": {"S1": -0.85, "S2": -0.96}, "mean_basin_volumes_Å3": {"Bi": 21.4, "In": 15.1, "S": 25.2, "Cl": 27.1}}, "ground_state": {"method": "r²SCAN+rVV10", "program": "our DFT code", "energy_above_hull_meV_per_atom": 0, "magnetic_order": "none"}, "run_times": {"this_property": ["Our DFT code, r²SCAN+rVV10 single point with Bader charges (8 atoms, 240 k-points): 21 s on 4 vCPUs (AMD EPYC)."]}}